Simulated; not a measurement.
{"formula": "Zr3Pd2Zn", "space_group": "P4mm", "property": "magnetic moments under pressure", "method": {"name": "r²SCAN, from cells of slightly less and more volume with the shape and atoms relaxed, at 0 K", "program": "dft", "known_error": "In our tests of r²SCAN on three strongly magnetic metals, the net moment's fall with pressure was within 12% of the measured one in two of them, but three times too small in YFe₂, and in 29 crystals whose d ln m/d ln V was 1 or more, another meta-GGA found no magnetic order in half, and typically differed by a factor of two in the rest."}, "caution": "The crystal's structure or ground state is in some doubt; see the notes after the results.", "structure": {"cell": {"a": 3.303, "c": 10.188}, "sites": [["Zr", "1a", 0, 0, 0], ["Zr", "1a", 0, 0, 0.341], ["Zr", "1b", 0.5, 0.5, 0.5429], ["Pd", "1a", 0, 0, 0.7048], ["Pd", "1b", 0.5, 0.5, 0.1747], ["Zn", "1b", 0.5, 0.5, 0.8345]], "relaxed_in": "r²SCAN", "starting_structure": "a calculated one from the Open Quantum Materials Database"}, "values": {"log_moment_slope_with_log_volume": 2.18, "hydrostatic_bulk_modulus_GPa": 130}, "ground_state": {"method": "r²SCAN", "program": "dft", "energy_above_hull_meV_per_atom": 56, "magnetic_order": "ferromagnetic", "kind_of_order_is_decided_in_this_method": false}, "notes_on_the_results": {"notes": ["With 2% less and more volume (steps of 0.02 in ln V), and the shape and atoms relaxed, in the same magnetic order, the pressure changes by +2.70 and −2.49 GPa, which is a bulk modulus of 130 GPa. Each 1% of volume changes a by 0.34% and c by 0.31%.", "The integral of the spin density's size, which is 0.12 μB per atom, changes by −4.87% when squeezed and by +3.87% when stretched, so d ln m/d ln V is 2.18. The net moment changes by −0.028 and +0.023 μB per formula unit.", "The remaining notes are on the crystal's structure and ground state.", "The magnetic order is undecided, since the lowest states are too close to rank with confidence. DFT often gives a metal weak moments that the real one lacks, so this one's may not be real."]}, "run_times": {"this_property": ["r²SCAN relaxation in a fixed cell, 5 runs (6 atoms, 768 k-points, spin-polarised): from 16 s (2 steps) to 36 s (5 steps) on 16 vCPUs, summing to 2.1 min."]}}